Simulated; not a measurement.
{"formula": "La2Rh4SnGe3", "space_group": "P-4m2", "property": "electric field gradients and quadrupole couplings", "method": {"name": "r²SCAN", "program": "dft", "known_error": "In our tests on 74 crystals, 83 quadrupole couplings of various elements lay typically 10% from the measured ones, and within 25% four times in five, though small ones can be far off."}, "notes": ["The gradients are for atoms at rest. Vzz is the tensor's principal value of largest size. A coupling is the size of eQVzz/h, for the isotope's tabulated quadrupole moment Q (Stone, IAEA, INDC(NDS)-0833, 2021). A site's number counts its element's sites in the structure's order.", "Spin–orbit coupling is left out, which can move the gradients at and beside Sn. In our tests it moved some heavy elements' by next to nothing, and Bi's in Bi₂Se₃ by over half."], "values": {"sites": {"La": {"Vzz_1e21_V_per_m2": 5.84, "asymmetry": 0.26, "Vzz_axis": "along c", "isotope": "139La", "quadrupole_coupling_size_MHz": 29.1, "highest_NQR_line_MHz": 6.19}, "Rh1": {"Vzz_1e21_V_per_m2": 1.04, "asymmetry": 0.0}, "Rh2": {"Vzz_1e21_V_per_m2": 1.35, "asymmetry": 0.0}, "Rh3": {"Vzz_1e21_V_per_m2": -2.76, "asymmetry": 0.51}, "Sn": {"Vzz_1e21_V_per_m2": -14.2, "asymmetry": 0.0}, "Ge1": {"Vzz_1e21_V_per_m2": -7.02, "asymmetry": 0.0, "isotope": "73Ge", "quadrupole_coupling_size_MHz": 33.3, "highest_NQR_line_MHz": 5.55}, "Ge2": {"Vzz_1e21_V_per_m2": -5.22, "asymmetry": 0.06, "isotope": "73Ge", "quadrupole_coupling_size_MHz": 24.8, "highest_NQR_line_MHz": 4.13}}}, "structure": {"cell": {"a": 4.309, "c": 10.401}, "sites": [["La", "2g", 0, 0.5, 0.2469], ["Rh", "1a", 0, 0, 0], ["Rh", "1b", 0.5, 0.5, 0], ["Rh", "2g", 0, 0.5, 0.6409], ["Sn", "1c", 0.5, 0.5, 0.5], ["Ge", "1d", 0, 0, 0.5], ["Ge", "2g", 0, 0.5, 0.877]], "relaxed_in": "r²SCAN", "starting_structure": "a calculated one from the Alexandria database"}, "ground_state": {"method": "r²SCAN", "program": "dft", "energy_above_hull_meV_per_atom": 30, "magnetic_order": "none"}, "notes_on_the_results": {"notes": ["At Rh1, Rh2, Rh3, Sn, Ge1 and Ge2, a coarser mesh of k-points may change the gradient by up to a quarter, or by 0.04 × 10²¹ V/m² where it is small."]}, "run_times": {"this_property": ["r²SCAN single point with electric field gradients (10 atoms, 2,000 k-points): 27 s on 16 vCPUs (AMD EPYC).", "r²SCAN single point with electric field gradients (10 atoms, 968 k-points): 54 s on 4 vCPUs (AMD EPYC).", "Together these used 11 vCPU-minutes."]}}